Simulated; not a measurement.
{"formula": "Ni15Zn4Sn", "space_group": "P4/mmm", "property": "Bader charges", "method": {"name": "r²SCAN, with Bader's analysis of the density", "program": "our DFT code", "known_error": "In our tests on over 100 crystals, our DFT code's and VASP's mean charges of an element differed by 0.01 e in the median, and by about 0.3 e at most, in perchlorates, where our DFT code's match a calculation with all the electrons."}, "notes": ["Sites are numbered by element in the order of the structure's list, and are given only where an element's atoms differ by 0.05 e or more.", "A Bader charge is not an oxidation state: in a salt it's usually smaller, and in an alloy it also counts how the atoms share the space.", "Our own script averages the atoms' charges, and gives any maximum of the density on a bond between two like atoms of a non-metal or metalloid to those atoms.", "Electrons between the atoms, as in an electride, count as an atom's unless the density has a maximum there.", "The values leave out spin–orbit coupling.", "The remaining notes are on the crystal's structure and ground state.", "r²SCAN can give a metal moments that are too large, or that the real one lacks, and can choose the wrong order."], "caution": "The crystal's structure or ground state is in some doubt; see the notes after the results.", "structure": {"cell": {"a": 3.585, "c": 17.642}, "sites": [["Ni", "1a", 0, 0, 0], ["Ni", "2e", 0, 0.5, 0.5], ["Ni", "2g", 0, 0, 0.2055], ["Ni", "2g", 0, 0, 0.402], ["Ni", "4i", 0, 0.5, 0.1081], ["Ni", "4i", 0, 0.5, 0.304], ["Zn", "2h", 0.5, 0.5, 0.2064], ["Zn", "2h", 0.5, 0.5, 0.402], ["Sn", "1c", 0.5, 0.5, 0]], "relaxed_in": "r²SCAN", "starting_structure": "a calculated one from the Alexandria database"}, "values": {"mean_charges_e": {"Ni": -0.12, "Zn": 0.32, "Sn": 0.6}, "charges_of_unlike_sites_e": {"Ni1": -0.25, "Ni2": -0.11, "Ni3": -0.09, "Ni4": -0.1, "Ni5": -0.14, "Ni6": -0.11}, "mean_basin_volumes_Å3": {"Ni": 11.4, "Zn": 10.5, "Sn": 14.4}}, "ground_state": {"method": "r²SCAN", "program": "our DFT code", "energy_above_hull_meV_per_atom": 26, "magnetic_order": "ferromagnetic", "kind_of_order_is_decided_in_this_method": false}, "notes_on_the_results": {"notes": ["The remaining notes are on the crystal's structure and ground state.", "The magnetic order is undecided, since the lowest states are too close to rank with confidence."]}, "run_times": {"this_property": ["Our DFT code, r²SCAN single point with Bader charges (20 atoms, 968 k-points, spin-polarised): 4.5 min on 16 vCPUs (Intel Xeon)."]}}